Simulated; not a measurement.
{"formula": "RuP4", "space_group": "P2_1/c", "property": "surface energy and band edges", "of": {"face": "(0 0 1)", "terminations": ["P, with Ru at 0.62 Å beneath it as cut", "2 P, with P at 1.13 Å beneath it as cut"]}, "method": {"name": "r²SCAN on a slab, with HSE06 for the band edges that are marked so", "program": "dft", "known_error": "In our tests on ten faces, ionisation energies were on average 0.4 eV off in HSE06 and 0.8 in r²SCAN, and up to 1.1 and 1.7 too low (MgO), and seven faces' affinities 0.3 and 0.4 eV off on average, and up to 0.9 and 1.2; the surface energy is untested."}, "notes": ["The band edges given are the crystal's own.", "Broken P–P bonds may be left dangling, and a face that rebonds can have a far lower energy and other band edges.", "The surface stress is rough: in our test on one face of a metal, it went from 0.8 to 1.9 N/m with the mesh and the thickness.", "The cut breaks 9.1 P–P (2.18 to 2.19 Å) and 9.1 Ru–P (2.37 to 2.38 Å) bonds per nm², for the two new faces together.", "The slab's two sides differ, so its energy and stress are their means, and any pair of numbers is in the order of the terminations.", "The slab is bare and stoichiometric. A learned potential (PET-OMat) chose its cut and starting positions, from which r²SCAN relaxed it, with its middle held. A reconstruction may have been missed."], "caution": "Some of these results are doubtful; see the notes after them.", "structure": {"cell": {"a": 4.703, "b": 4.691, "c": 7.122, "beta": 99.49}, "sites": [["Ru", "2a", 0, 0, 0], ["P", "4e", 0.2151, 0.1911, 0.7485], ["P", "4e", 0.3797, 0.6493, 0.0888]], "relaxed_in": "r²SCAN", "starting_structure": "a calculated one from the Materials Project", "slab": {"atoms": 30, "thickness_A": 21.1, "surface_cell": {"a": 4.69, "b": 4.7, "gamma": 90.0}}}, "values": {"mean_surface_energy_J_per_m2": 1.82, "ionisation_energy_eV": [5.41, 5.61], "electron_affinity_eV": [4.46, 4.66], "ionisation_energy_hse06_eV": [5.6, 5.89], "electron_affinity_hse06_eV": [4.11, 4.4], "work_function_eV": [5.09, 5.29], "mean_tensile_surface_stress_averaged_over_directions_N_per_m": 2.1, "outer_atoms_move_out_from_slab_middle_A": [{"P": -0.04}, {"P": {"least": -0.2, "greatest": 0.11}}]}, "ground_state": {"method": "r²SCAN", "program": "dft", "energy_above_hull_meV_per_atom": 17, "magnetic_order": "none"}, "notes_on_the_results": {"notes": ["Relaxing forms new P–P bonds of 2.25 Å in place of severed ones.", "The slab has no gap, because its faces have states of their own or charge passes between them. Moments or a larger reconstruction could open a gap and lower the energy.", "The band edges in HSE06 rest on its gap for the crystal, of 1.49 eV. In our tests on eight semiconductors of Ru or Ir, HSE06's gaps were 0.3 eV wider than measured on average, and r²SCAN's were the nearer in six.", "HSE06 was run on a mesh that is coarse for a slab with no gap, so its band edges are less sure.", "Another cut of this face gives 1.52 J/m².", "The remaining notes are on the crystal's structure and ground state.", "The crystal lies 17 meV per atom above another structure of this formula, a measured one (COD 1534314) in space group P-1.", "At its size, the gap in r²SCAN is typically 20 to 40% too narrow, by our tests, and can be under half the real one."]}, "run_times": {"this_property": ["The learned potential PET-OMat, first guess at the structure, which DFT may not use (10 atoms): 8 s on 4 vCPUs (AMD EPYC).", "The learned potential PET-OMat, screening and relaxations of candidate slabs, 3 runs (at most 128 atoms): from 45 s (1 face) to 4.5 min (13 faces) on 16 vCPUs, summing to 6.1 min.", "r²SCAN relaxation in a fixed cell, 10 runs (cell with vacuum): from 21 s (20 atoms, 25 k-points, 8 steps) to 77 s (60 atoms, 30 k-points, 7 steps) on 16 vCPUs, summing to 7.0 min.", "r²SCAN single point, 18 runs: from 7 s (20 atoms, 25 k-points, cell with vacuum) to 2.4 min (50 atoms, 96 k-points, cell with vacuum) on 16 vCPUs, summing to 12 min.", "r²SCAN single point, 4 runs: from 10 s (10 atoms, 180 k-points) to 38 s (40 atoms, 8 k-points, cell with vacuum) on 4 vCPUs (AMD EPYC), summing to 92 s.", "r²SCAN single point with band energies, 3 runs (cell with vacuum): from 54 s (50 atoms, 24 k-points, bands at 29 k-points) to 1.7 min (60 atoms, 63 k-points, bands at 20 k-points) on 16 vCPUs (AMD EPYC), summing to 3.6 min.", "r²SCAN single point with band energies, 2 runs (10 atoms, bands at 1 k-point): 7 s (96 k-points) and 8 s (120 k-points) on 4 vCPUs (AMD EPYC).", "HSE06 single point with band energies (10 atoms, 96 k-points, bands at 7 k-points): 23 s on 16 vCPUs (AMD EPYC).", "HSE06 single point, 4 runs (cell with vacuum): from 35 s (20 atoms, 25 k-points) to 1.8 min (40 atoms, 12 k-points) on 16 vCPUs (AMD EPYC), summing to 4.6 min.", "Together these used 9.1 vCPU-hours.", "These runs were for 5 cuts of its faces together."]}}